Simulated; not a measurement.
{"formula": "Tl4TeSe", "space_group": "P2_1/m", "property": "band gap", "method": {"name": "HSE06, without phonons or spin–orbit coupling, but for the values that name the coupling", "program": "dft", "known_error": "In our tests on 27 semiconductors to which it gave under 1 eV, HSE06 missed the measured gap by 0.2 eV on average."}, "notes": ["HSE06's band edges were sought on its k-mesh, at points where the ground state's bands lie at or near their edges, and where its own levels pointed to a narrower gap. So a place that symmetry doesn't fix is usually taken from those bands, and is only rough.", "The change that spin–orbit coupling makes to the gap is from HSE06 made self-consistent with it.", "In our tests on 16 gaps under 4 eV, HSE06 with the coupling was 0.2 eV narrower than measured on average, and it can be 1 eV narrower in an ionic crystal.", "Coordinates of k are in the reciprocal axes of the conventional cell."], "values": {"band_gap_eV": 0.66, "gap_type": "indirect", "valence_top_at": "near k = (0.39, 0, 0.07)", "conduction_bottom_at": "near k = (0.2, 0, −0.3)", "least_direct_gap_eV": 1.02, "least_direct_gap_at": "near k = (0.45, 0, 0.11)", "band_gap_with_spin_orbit_eV": 0.54, "least_direct_gap_with_spin_orbit_eV": 0.84}, "structure": {"cell": {"a": 6.187, "b": 6.893, "c": 8.848, "beta": 94.53}, "sites": [["Tl", "2e", 0.1652, 0.25, 0.0631], ["Tl", "2e", 0.82, 0.25, 0.6116], ["Tl", "4f", 0.3101, 0.5055, 0.7517], ["Te", "2e", 0.3238, 0.25, 0.41], ["Se", "2e", 0.6467, 0.25, 0.9215]], "relaxed_in": "r²SCAN+rVV10", "starting_structure": "a calculated one from the Alexandria database"}, "ground_state": {"method": "r²SCAN+rVV10", "program": "dft", "energy_above_hull_meV_per_atom": 24, "band_gap_eV": 0.58, "band_gap_with_spin_orbit_eV": 0.44, "magnetic_order": "none"}, "run_times": {"this_property": ["HSE06 single point with band energies, 2 runs (12 atoms): 17 s (12 k-points, bands at 4 k-points) and 36 s (40 k-points, bands at 10 k-points) on 16 vCPUs (Intel Xeon).", "HSE06+SOC single point with band energies (12 atoms, 12 k-points, bands at 4 k-points): 39 s on 32 vCPUs (AMD EPYC).", "Together these used 35 vCPU-minutes."]}}